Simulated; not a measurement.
{"formula": "Rb7Au4H", "space_group": "C2/m", "property": "plasma frequency and Fermi velocity", "method": {"name": "r²SCAN", "program": "The DFT code and BoltzTraP2 26.3.1", "known_error": "In our tests on 28 metals, its plasma frequencies missed the measured ones by 13% in the median and were mostly too high, most of all in the magnets Fe and FeSn, at 1.7 and 2.6 times the measured."}, "notes": ["BoltzTraP2 interpolated the bands from 352 irreducible k-points. The sums over the Fermi surface are at 300 K, without spin–orbit coupling. The plasma frequency is Drude's, unscreened. All electrons are taken to have one mean free path λ, which isn't calculated. Correlations that make electrons heavier are left out."], "structure": {"cell": {"a": 21.745, "b": 5.246, "c": 8.691, "beta": 107.31}, "sites": [["Rb", "2a", 0, 0, 0], ["Rb", "4i", 0.2164, 0, 0.6634], ["Rb", "4i", 0.3755, 0, 0.0668], ["Rb", "4i", 0.435, 0, 0.6356], ["Au", "4i", 0.0524, 0, 0.6421], ["Au", "4i", 0.1679, 0, 0.2447], ["H", "2b", 0, 0.5, 0]], "relaxed_in": "r²SCAN", "starting_structure": "a calculated one from the Alexandria database"}, "values": {"plasma_frequency_eV": 1.79, "rms_fermi_velocity_1e5_m_per_s": 3.01, "resistivity_times_mean_free_path_1e-16_ohm_m2": 50.7, "lowest_plasma_frequency_eV": 1.6, "highest_plasma_frequency_eV": 1.93, "resistivity_times_mean_free_path_along_best_axis_1e-16_ohm_m2": 42.4, "resistivity_times_mean_free_path_along_worst_axis_1e-16_ohm_m2": 64.8}, "ground_state": {"method": "r²SCAN", "program": "dft", "energy_above_hull_meV_per_atom": 34, "magnetic_order": "none"}, "notes_on_the_results": {"notes": ["The plasma frequency is 1.93 eV along b, 1.83 normal to the ab plane and 1.60 along a, with a root mean square of 1.79. On their own k-mesh, these sums have 0.53 states per eV and atom at the Fermi level.", "The resistivity times λ is 42.4 × 10⁻¹⁶ Ω m² along b, 49.5 at 16° from the normal to the ab plane and 64.8 at 16° from a, with a harmonic mean of 50.7."]}, "run_times": {"this_property": ["r²SCAN single point with band energies, 5 runs (12 atoms, 120 k-points): from 15 s (bands at 58 k-points) to 32 s (bands at 148 k-points) on 16 vCPUs (Intel Xeon), summing to 2.0 min.", "BoltzTraP2, band interpolation and Boltzmann transport, 3 runs (12 atoms, 4 bands): from 2 s (58 irreducible k-points) to 2 s (352 irreducible k-points) on 4 vCPUs (AMD EPYC), summing to 6 s.", "Together these used 33 vCPU-minutes."]}}